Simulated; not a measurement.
{"formula": "NaTl2CrBr6", "space_group": "P2_1/c", "property": "orbital make-up of the electronic states", "method": {"name": "r²SCAN+U+rVV10 (U = 1 eV on Cr), with Löwdin's projections of the states", "program": "our DFT code", "known_error": "In our tests on eleven compounds of Cr to Ni, VASP's U, which acts on other orbitals than our DFT code's, gave the d states 1 to 9 points more of the valence edge, in one made the lowest empty state another band's, and moved the d states' centre up by up to 0.4 eV and the anion's p down by up to 0.6 in the five where those were compared, while another choice of orbitals often changes a share by 10 to 60% of itself."}, "notes": ["Our DFT code projects the states on free atoms' orbitals, made orthogonal by Löwdin's method, and our own script averages over energy, so counts and shares are approximate.", "A shell's centre is the mean energy of the middle 80% of its filled states, over all its element's atoms, and its marks are the means around their 10% and 90% points. Its count includes its share of the bonds, so a formally empty shell has one too.", "Energies are from the valence-band top, and states are counted down to −17 eV. A shell may have gaps between its marks, so its centre is a mean and needn't be a level. Weight in a distant band can pull a mark far out, and the centre too.", "The U lowers the filled states of the shell that it acts on and raises the empty ones, so these figures depend on its size.", "The shares of the highest filled and the lowest empty state are means over any states that are degenerate with them. Those within 0.3 eV can differ, since a flatter band nearby can outweigh that state.", "The rest of the states lies in shells that aren't named, such as most elements' outer s, or in no orbital, as between the atoms. Most metals' empty p shells aren't projected on, so their neighbours' counts and shares take in part of that weight.", "These states are calculated without spin–orbit coupling, which would split Br 4p and Tl 6p.", "The remaining notes are on the crystal's structure and ground state.", "In our tests on five chlorides and bromides, the gap in r²SCAN with a U was up to 1.5 eV too narrow.", "r²SCAN+U+rVV10 can choose the wrong magnetic order, or give one to a crystal that really has none."], "caution": "The crystal's structure or ground state is in some doubt; see the notes after the results.", "structure": {"cell": {"a": 7.275, "b": 7.553, "c": 12.777, "beta": 124.03}, "sites": [["Na", "2a", 0, 0, 0], ["Tl", "4e", 0.2296, 0.0683, 0.7509], ["Cr", "2d", 0.5, 0, 0.5], ["Br", "4e", 0.1792, 0.1822, 0.4645], ["Br", "4e", 0.2884, 0.7187, 0.4691], ["Br", "4e", 0.3394, 0.0022, 0.2667]], "relaxed_in": "r²SCAN+U+rVV10 (U = 1 eV on Cr)", "starting_structure": "a calculated one from the Alexandria database"}, "values": {"filled_shells": {"Tl 6s": {"electrons_per_atom": 2.0, "centre_eV": -3.35, "lower_mark_eV": -4.6, "upper_mark_eV": -0.4}, "Tl 6p": {"electrons_per_atom": 0.8, "centre_eV": null, "lower_mark_eV": null, "upper_mark_eV": -1.1}, "Cr 3d": {"electrons_per_atom": 4.5, "centre_eV": -2.55, "lower_mark_eV": -4.2, "upper_mark_eV": -1.0}, "Br 4p": {"electrons_per_atom": 5.4, "centre_eV": -1.88, "lower_mark_eV": -3.7, "upper_mark_eV": -0.6}}, "shares_within_0.3_eV_of_the_valence_band_top_percent": {"Br 4p": 75, "Tl 6s": 21, "Cr 3d": 3, "Tl 6p": 1, "the rest": 1}, "shares_within_0.3_eV_of_the_conduction_band_bottom_percent": {"Cr 3d": 58, "Br 4p": 33, "Tl 6p": 1, "the rest": 8}, "shares_of_the_highest_filled_state_percent": {"Br 4p": 74, "Tl 6s": 22, "Cr 3d": 2, "the rest": 1}, "shares_of_the_lowest_empty_state_percent": {"Cr 3d": 60, "Br 4p": 26, "Tl 6p": 2, "the rest": 12}, "other_spins_edge_below_the_valence_band_top_eV": 0.05, "other_spins_edge_above_the_conduction_band_bottom_eV": 1.55, "top_and_bottom_have_opposite_spins": false}, "ground_state": {"method": "r²SCAN+U+rVV10", "program": "our DFT code", "energy_above_hull_meV_per_atom": 20, "magnetic_order": "ferromagnetic", "kind_of_order_is_decided_in_this_method": false}, "notes_on_the_results": {"notes": ["Part of Tl 6p lies far down, among the s bands, which pull its lower mark down to −14.3 eV, and can pull its centre too, which comes out at −4.07 eV, so neither is given as a value.", "The remaining notes are on the crystal's structure and ground state.", "The magnetic order is undecided, since the lowest states are too close to rank with confidence. The spins lie 7.3 Å or more apart and hardly couple, so they would be paramagnetic at all but the lowest temperatures.", "The gap depends on the order: in r²SCAN+U+rVV10 and on the same k-points, another state, with opposed spins and no net moment, has a gap that is 0.18 eV wider."]}, "run_times": {"this_property": ["Our DFT code, r²SCAN+U+rVV10 single point with density of states (20 atoms, 48 k-points, 384-point k-mesh for the density of states, spin-polarised): 5.9 min on 16 vCPUs (Intel Xeon)."]}}